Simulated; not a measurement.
{"formula": "VFeRh2", "space_group": "P4/mmm", "property": "magnetocrystalline anisotropy and orbital moments", "method": {"name": "r²SCAN with spin–orbit coupling, in the projected form, by second variation, summed by tetrahedra", "program": "dft", "known_error": "On 20 ferromagnetic metals in our tests, given their measured structures and orders, it had the measured easy direction for 16 and the anisotropy constant within a factor of two for 10, but another order can reverse its sign. r²SCAN has no unique form for spins that can tilt. On 60 random magnets with small cells, in the DFT code but with smearing, older PAW data and coarser k-meshes, the spin–orbit part in its multicollinear form, which we trust less, differed from the projected form's by a median of 21%, and had the other sign for 6. In the projected form, second variation came within 10% of self-consistent runs for 56 of the 58 of those that had both."}, "notes": ["In the calculated order, spins are opposed in all of the Fe–V pairs at 2.73 Å and in none of the Fe–Fe pairs at 3.57 Å. The real crystal's pattern can be another.", "The anisotropy is for 0 K, and includes the dipolar energy. We haven't tested the orbital moments against measurements.", "The remaining notes are on the crystal's structure and ground state.", "r²SCAN can give a metal moments that are too large, or that the real one lacks, and can choose the wrong order."], "values": {"anisotropy_constant_MJ_per_m3": -0.39, "anisotropy_energy_meV_per_magnetic_atom": -0.065, "easy_plane_at_right_angles_to": "c", "direction_is_clear_of_the_k_point_error": true, "field_that_turns_it_out_of_the_plane_T": 1.9, "spin_magnetisation_T": 0.52, "orbital_moments_μB": {"spins along c": {"V": -0.01, "Fe": 0.053, "Rh": 0.027}, "spins along a": {"V": -0.019, "Fe": 0.055, "Rh": 0.034}}}, "structure": {"cell": {"a": 3.86, "c": 3.574}, "sites": [["V", "1a", 0, 0, 0], ["Fe", "1c", 0.5, 0.5, 0], ["Rh", "2e", 0, 0.5, 0.5]], "relaxed_in": "r²SCAN", "starting_structure": "a calculated one from the Alexandria database"}, "ground_state": {"method": "r²SCAN", "program": "dft", "energy_above_hull_meV_per_atom": 0, "magnetic_order": "ferrimagnetic"}, "notes_on_the_results": {"notes": ["Spin–orbit coupling is added to the collinear state by second variation. In r²SCAN the spin moments within atomic spheres are V −1.35, Fe 3.18, Rh 0.43 μB. The magnetic atoms are taken to be those of V and Fe.", "The spins lie in the plane at right angles to c. Along c they cost 0.065 meV per magnetic atom more, so K = −0.394 MJ/m³, to within about 0.050 from the k-points and how they are summed.", "In meV per magnetic atom, the energy along a less that along c is made of −0.090 from spin–orbit coupling in second variation with smearing, −0.011 from removing the smearing and +0.036 from the dipolar fields between the atoms (without a sample's shape). Half the change in each element's spin–orbit energy is V −0.020, Fe −0.085, Rh +0.017. That splits what two elements cause together equally between them, and would add up to the first part if second order were exact.", "Orbital moments are means over a site's atoms, projected on orthogonalised (Löwdin) atomic orbitals, in second variation, and positive where parallel to the atom's spin.", "As a magnet it has no easy axis, and so no magnetic hardness.", "The dipolar part is summed over the spin density of the run without spin–orbit coupling. It leaves out each atom's field on itself, taking an atom to be all the points that lie nearest to it.", "In its projected form, r²SCAN sees the spin density only along the direction that is being tested, so a tilt of the spins away from that direction has no exchange field.", "The finest k-mesh has 5,488 points. The directions' energies are summed on it by tetrahedra, which have no smearing but converge more slowly with the k-mesh. The density, the spin and orbital moments and the elements' shares have a Gaussian smearing of 0.1 eV. The PAW data and the cutoff, of 561 eV, are the defaults of the DFT code."]}, "run_times": {"this_property": ["r²SCAN single point (4 atoms, 686 k-points, spin-polarised): 18 s on 4 vCPUs (Intel Xeon).", "NumPy and SciPy, dipolar sum over the spin density: 1 s on 4 vCPUs (Intel Xeon).", "r²SCAN single point with force-theorem magnetic anisotropy, continued from the converged state (4 atoms, 686 k-points, 5,488-point k-mesh for the non-self-consistent bands, spin-polarised): 95 s on 4 vCPUs (Intel Xeon).", "Together these used 7.6 vCPU-minutes."]}}